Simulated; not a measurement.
{"formula": "La4SnTe2Se", "space_group": "P2/m", "property": "band gap", "method": {"name": "HSE06, without phonons or spin–orbit coupling, but for the values that name the coupling", "program": "dft", "known_error": "In our tests HSE06 closed several narrow gaps, of up to 0.3 eV, and an optical one of 0.75 eV. A zero can also be false where the real crystal has a lower symmetry."}, "notes": ["The calculation keeps the crystal's symmetry, so it could miss a gap that needs orbitals or charges to order, or atoms to pair."], "values": {"band_gap_eV": 0.0, "band_gap_with_spin_orbit_eV": 0.0}, "structure": {"cell": {"a": 7.784, "b": 4.53, "c": 7.92, "beta": 109.4}, "sites": [["La", "2m", 0.2592, 0, 0.7679], ["La", "2n", 0.2494, 0.5, 0.2369], ["Sn", "1a", 0, 0, 0], ["Te", "1f", 0, 0.5, 0.5], ["Te", "1g", 0.5, 0, 0.5], ["Se", "1e", 0.5, 0.5, 0]], "relaxed_in": "r²SCAN+rVV10", "starting_structure": "a calculated one from the Alexandria database"}, "ground_state": {"method": "r²SCAN+rVV10", "program": "dft", "energy_above_hull_meV_per_atom": 18, "band_gap_eV": 0.0, "band_gap_with_spin_orbit_eV": 0.0, "magnetic_order": "none"}, "notes_on_the_results": {"notes": ["When HSE06 is made self-consistent with spin–orbit coupling, there is still no gap."]}, "run_times": {"this_property": ["HSE06 single point with band energies (8 atoms, 54 k-points, bands at 11 k-points): 58 s on 16 vCPUs (AMD EPYC).", "r²SCAN+SOC single point with band energies (8 atoms, 120 k-points, with a search for the band edges over many further k-points): 32 s on 16 vCPUs (AMD EPYC).", "HSE06+SOC single point with band energies (8 atoms, 54 k-points, bands at 4 k-points): 2.2 min on 32 vCPUs (AMD EPYC).", "r²SCAN single point (8 atoms, 32 k-points): 8 s on 4 vCPUs (AMD EPYC).", "r²SCAN single point (8 atoms, 336 k-points): 13 s on 16 vCPUs (AMD EPYC).", "r²SCAN single point with band energies (8 atoms, 168 k-points, bands at 270 k-points): 16 s on 16 vCPUs (AMD EPYC).", "Together these used 1.7 vCPU-hours."]}}